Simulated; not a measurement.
{"formula": "LaNiGe2", "space_group": "Cmcm", "property": "electric field gradients and quadrupole couplings", "method": {"name": "r²SCAN", "program": "our DFT code", "known_error": "In our tests on 74 crystals, 83 quadrupole couplings of various elements lay typically 10% from the measured ones, and within 25% four times in five, though small ones can be far off."}, "notes": ["The gradients are for atoms at rest. Vzz is the tensor's principal value of largest size. A coupling is the size of eQVzz/h, for the isotope's tabulated quadrupole moment Q (Stone, IAEA, INDC(NDS)-0833, 2021). A site's number counts its element's sites in the structure's order.", "The gradient at Ni is less sure than the known error says. In our repeats of gradients over 0.3 × 10²¹ V/m² that passed our other checks, our DFT code's and VASP's sizes differed by over a quarter at 17 of 48 sites of Ni and 12 of 44 of Ir, against 4% of all others."], "caution": "Some of these results are doubtful; see the notes after them.", "structure": {"cell": {"a": 4.329, "b": 16.856, "c": 4.238}, "sites": [["La", "4c", 0, 0.1089, 0.25], ["Ni", "4c", 0, 0.3168, 0.25], ["Ge", "4c", 0, 0.4566, 0.25], ["Ge", "4c", 0, 0.75, 0.25]], "relaxed_in": "r²SCAN", "starting_structure": "a calculated one from the Materials Project"}, "values": {"sites": {"La": {"Vzz_1e21_V_per_m2": -3.41, "asymmetry": 0.73, "Vzz_axis": "along c", "isotope": "139La", "quadrupole_coupling_size_MHz": 17.0, "highest_NQR_line_MHz": 3.43}, "Ni": {"Vzz_1e21_V_per_m2": 1.67, "asymmetry": 0.86, "isotope": "61Ni", "quadrupole_coupling_size_MHz": 6.55, "highest_NQR_line_MHz": 3.66}, "Ge1": {"Vzz_1e21_V_per_m2": 8.93, "asymmetry": 0.47, "isotope": "73Ge", "quadrupole_coupling_size_MHz": 42.3, "highest_NQR_line_MHz": 6.92}, "Ge2": {"Vzz_1e21_V_per_m2": -10.3, "asymmetry": 0.35, "isotope": "73Ge", "quadrupole_coupling_size_MHz": 48.9, "highest_NQR_line_MHz": 8.07}}}, "ground_state": {"method": "r²SCAN", "program": "our DFT code", "energy_above_hull_meV_per_atom": 0, "magnetic_order": "none"}, "notes_on_the_results": {"notes": ["At Ni, Ge1 and Ge2, a coarser mesh of k-points may change the gradient by up to a quarter, or by 0.04 × 10²¹ V/m² where it is small.", "Where the asymmetry is near 1, Vzz's sign and axis say little."]}, "run_times": {"this_property": ["Our DFT code, r²SCAN single point with electric field gradients, 2 runs (8 atoms): 10 s (1,200 k-points) and 26 s (2,560 k-points) on 16 vCPUs (AMD EPYC)."]}}